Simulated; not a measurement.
{"formula": "La2Rh3Au4", "space_group": "Fmmm", "property": "electric field gradients and quadrupole couplings", "method": {"name": "r²SCAN", "program": "dft", "known_error": "These runs use the DFT code's usual PAW data, as the ground state did."}, "notes": ["The gradients are for atoms at rest. Vzz is the tensor's principal value of largest size. A coupling is the size of eQVzz/h, for the isotope's tabulated quadrupole moment Q (Stone, IAEA, INDC(NDS)-0833, 2021). A site's number counts its element's sites in the structure's order.", "Spin–orbit coupling is left out, which can move the gradients at and beside Au. In our tests it moved some heavy elements' by next to nothing, and Bi's in Bi₂Se₃ by over half.", "The gradients are those of the magnetic state, whose order, uneven filling of the orbitals or slight distortion can give a site a gradient or an asymmetry that the structure's symmetry forbids. Where it makes a site's atoms differ, the largest is given. An NQR line leaves out the hyperfine field of that order, which would split it.", "The remaining notes are on the crystal's structure and ground state.", "The magnetic orders were compared without spin–orbit coupling, which is strong on Rh, and can change which is lowest.", "r²SCAN can give a metal moments that are too large, or that the real one lacks, and can choose the wrong order."], "caution": "Some of these results are doubtful; see the notes after them.", "structure": {"cell": {"a": 5.435, "b": 9.311, "c": 13.928}, "sites": [["La", "8i", 0, 0, 0.3745], ["Rh", "4a", 0, 0, 0], ["Rh", "8e", 0.25, 0.25, 0], ["Au", "16m", 0, 0.1625, 0.1686]], "relaxed_in": "r²SCAN", "starting_structure": "a guess, made by putting other elements into another crystal's structure, and relaxing or resizing it with learned potentials"}, "values": {"sites": {"La": {"Vzz_1e21_V_per_m2": 10.5, "asymmetry": 0.11, "isotope": "139La", "quadrupole_coupling_size_MHz": 52.4, "highest_NQR_line_MHz": 11.2}, "Rh1": {"Vzz_1e21_V_per_m2": -6.94, "asymmetry": 0.48}, "Rh2": {"Vzz_1e21_V_per_m2": -7.02, "asymmetry": 0.19}, "Au": {"Vzz_1e21_V_per_m2": -21.0, "asymmetry": 0.66, "Vzz_axis": "at 15° to its shortest bond (to Rh)", "isotope": "197Au", "quadrupole_coupling_size_MHz": 278, "highest_NQR_line_MHz": 149}}}, "ground_state": {"method": "r²SCAN", "program": "dft", "energy_above_hull_meV_per_atom": 0, "magnetic_order": "ferromagnetic", "kind_of_order_is_decided_in_this_method": false}, "notes_on_the_results": {"notes": ["By Löwdin's projections in the DFT code, Au's d orbitals hold 9.63 electrons, and dxy + dx²−y² − (dxz + dyz)/2 − dz² is +0.03, with z along the axis of Vzz. These counts move charge from anions to cations, so they compare only between sites with like neighbours, and to about 0.03 electron. A positive imbalance makes Vzz more positive, but uneven p orbitals, which aren't counted, often outweigh it.", "The gradient at Au is less sure than the known error says. Those of linear gold(I) were 11 to 38% too small, and those of square-planar gold(III) up to 1.9 mm/s off, most of all where the measured one is near zero.", "At La, Rh1 and Rh2, a coarser mesh of k-points may change the gradient by up to a quarter, or by 0.04 × 10²¹ V/m² where it is small.", "The remaining notes are on the crystal's structure and ground state.", "The magnetic order is undecided, since the lowest states are too close to rank with confidence."]}, "run_times": {"this_property": ["r²SCAN single point with electric field gradients (9 atoms, 2,268 k-points, spin-polarised): 2.4 min on 16 vCPUs (Intel Xeon).", "r²SCAN single point with electric field gradients on a coarser k-mesh as a check (9 atoms, 1,080 k-points, spin-polarised): 1.8 min on 16 vCPUs (Intel Xeon).", "r²SCAN single point (9 atoms, 600 k-points, spin-polarised): 47 s on 16 vCPUs (AMD EPYC).", "Together these used 80 vCPU-minutes."]}}